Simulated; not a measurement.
{"formula": "Rb2Ni2UTe4", "space_group": "P-1", "property": "relaxed structure and formation energy", "method": {"name": "r²SCAN+rVV10", "program": "dft", "known_error": "On compounds of Pa to Cm in our tests, with or without rVV10, it missed over 50 measured formation enthalpies by 0.07 to 0.08 eV per atom and 147 volumes by 2.2% on average. Its competing phases and elements may have used any of our builds. Put on one zero, their energies agreed within 0.13 meV per atom in nine of ten, but about one magnetic run in fifty ended in another state."}, "notes": ["A learned potential took the relaxation's first steps, and DFT finished it. No distortion of lower symmetry was looked for, except any that an order of spins or orbitals brings, so the crystal may be unstable against one.", "The values with spin–orbit coupling rest on a further run, with no atom moved and the spins started along c. All the others leave it out. With Pa to Cm we haven't tested the coupling's effect on the formation energy against measurement, and it can differ much between functionals and between programs.", "The hull is built from a list of measured and predicted phases of these elements, in the same method. Most of those were relaxed by a learned potential and then loosely by DFT, which in a few left the potential's cell as it was.", "In our tests the cohesive energies of 22 transition metals missed by 0.4 eV per atom on average, and a compound carries its elements' errors in proportion.", "In our tests the cohesive energies of Th to Cm missed by up to 1 eV per atom.", "A label such as Te1 counts that element's sites, in the structure's order.", "The formation energy is relative to bcc Rb, ferromagnetic fcc Ni, α-U and trigonal Te.", "Our list of phases has no other structure of this formula, so none was compared.", "A partly filled 5f shell has several states in r²SCAN, and a calculation can end in one that is up to 0.1 eV per atom above the lowest, with another gap and another ranking of the magnetic orders. An order of the 5f electrons can distort a crystal far more here than it really does: in our tests it strained a cubic one by 3.5%.", "The moments on uranium are the spins alone, without the orbital moment, which opposes the spin and is usually as large or larger. The real moments on uranium, and their order, may be quite different, or they may vanish.", "Uranium has no stable isotope, so this crystal is radioactive.", "Its gap is called direct or indirect in the zone of the magnetic cell, which is twice as large as the crystal's primitive cell and folds its bands.", "r²SCAN's large moments can open a gap in a chalcogenide or pnictide of Fe, Co or Ni that is really a metal, as FeSe is, though a real gap may also be over twice as wide.", "r²SCAN+rVV10 can choose the wrong magnetic order, or give one to a crystal that really has none."], "caution": "Some of these results are doubtful; see the notes after them.", "structure": {"cell": {"a": 4.257, "b": 8.172, "c": 8.689, "alpha": 71.11, "beta": 89.65, "gamma": 75.16}, "sites": [["Rb", "2i", 0.1229, 0.7358, 0.5483], ["Ni", "2i", 0.2627, 0.3836, 0.0065], ["U", "1a", 0, 0, 0], ["Te", "2i", 0.2309, 0.5945, 0.1753], ["Te", "2i", 0.4673, 0.0593, 0.2309]], "relaxed_in": "r²SCAN+rVV10", "before_relaxation": {"source": "a calculated one from the Alexandria database", "space_group": "C2/m", "cell": {"a": 15.481, "b": 4.229, "c": 8.805, "beta": 107.8}, "sites": [["Rb", "4i", 0.1364, 0, 0.5558], ["Ni", "4i", 0.3228, 0, 0.0117], ["U", "2a", 0, 0, 0], ["Te", "4i", 0.2021, 0, 0.1613], ["Te", "4i", 0.478, 0, 0.2334]]}}, "values": {"formation_energy_eV_per_atom": -0.8, "energy_above_hull_meV_per_atom": 55, "cohesive_energy_eV_per_atom": 3.86, "band_gap_eV": 0.26, "gap_is_direct": false, "least_direct_gap_eV": 0.45, "density_g_per_cm3": 6.25, "volume_Å3_per_atom": 30.61, "magnetic_order": "antiferromagnetic", "kind_of_order_is_decided_in_this_method": true, "net_moment_μB_per_formula_unit": 0.0, "formation_energy_with_spin_orbit_eV_per_atom": -0.794, "band_gap_with_spin_orbit_eV": 0.23, "dimensions_of_bonding": 3, "is_polar": false, "nearest_neighbours_Å": {"Ni–Ni": 2.51, "Ni–Te": 2.57, "U–Te": 3.06, "Rb–Te": 3.56}, "neighbours": {"Rb": "7 Te at 3.56 to 3.77 Å", "Ni": "2 Ni at 2.51 and 3.09 Å and 4 Te at 2.57 to 2.67 Å [NiTe₄ tetrahedron, angles 103 to 122°]", "U": "6 Te (4 at 3.06 and 2 at 3.07 Å) [UTe₆ octahedron, angles 86 to 94°]", "Te1": "3 Ni (1 at 2.57, 1 at 2.58 and 1 at 2.67 Å), 1 U at 3.06 Å and 3 Rb (1 at 3.56, 1 at 3.63 and 1 at 3.77 Å)", "Te2": "1 Ni at 2.66 Å, 2 U at 3.06 and 3.07 Å and 4 Rb (1 at 3.56, 1 at 3.63 and 2 at 3.74 Å)"}, "shortest_distances_of_other_pairs_Å": {"Ni–U": 3.6, "Rb–Rb": 3.97}, "lowest_mixture_of_other_formulas": [{"formula": "Rb2UTe3", "space_group": "C2/m", "share_of_atoms": 0.667, "formation_energy_eV_per_atom": -1.212, "structure_is_from": "the Materials Project"}, {"formula": "Ni3Te2", "space_group": "R32", "share_of_atoms": 0.278, "formation_energy_eV_per_atom": -0.168, "structure_is_by_analogy": true}, {"formula": "Ni", "share_of_atoms": 0.056}], "energy_above_that_mixture_meV_per_atom": 55}, "notes_on_the_results": {"notes": ["The crystal's relaxation began in space group C2/m with 9 atoms in the primitive cell, and didn't keep that symmetry.", "Through its 4 Te, Ni shares edges with 2 Ni and 2 U, and corners with 2 Ni (Ni–Te–Ni 109°) and 1 U. Through its 6 Te, U shares edges with 4 Ni and 2 U, and corners with 2 Ni. That count leaves out Rb.", "The Ni₃Te₂ in the mixture lies 9 meV per atom below a measured form, which is in space group P2_1/m (COD 1533591).", "The pattern of the opposed spins is in doubt, since the order that was lowest in rougher runs seems to lack a change of structure by which the ground state gained.", "Against the structure on which the magnetic orders were first compared, the lowest one's relaxation strains the crystal by up to 1.1% and shifts atoms by up to 0.20 Å.", "Spin–orbit coupling changes the gap by at most a third, and on average narrows the direct gaps by under a third of the least one, so the bands are taken not to be inverted by it. Its band edges weren't searched for again with spin–orbit coupling, so its gap with that may be too wide."]}, "run_times": {"relaxation_and_ground_state": ["The learned potential PET-OMat, first guess at the structure, which DFT may not use (9 atoms): 11 s on 4 vCPUs (AMD EPYC).", "r²SCAN+rVV10 single point (9 atoms, 36 k-points, spin-polarised): 23 s on 4 vCPUs (Intel Xeon).", "r²SCAN+rVV10 single point, 12 runs: from 12 s (9 atoms, 160 k-points, light settings) to 2.8 min (18 atoms, 240 k-points, spin-polarised) on 16 vCPUs (Intel Xeon), summing to 13 min.", "r²SCAN+rVV10 relaxation, 2 runs (spin-polarised): 9.5 min (9 atoms, 144 k-points, 13 steps) and 13 min (18 atoms, 80 k-points, 6 steps) on 16 vCPUs (Intel Xeon).", "r²SCAN+rVV10 relaxation (18 atoms, 36 k-points, spin-polarised, 7 steps): 26 min on 32 vCPUs (Intel Xeon).", "r²SCAN+rVV10 single point, 9 runs (spin-polarised): from 42 s (9 atoms, 192 k-points, light settings) to 3.1 min (18 atoms, 80 k-points, light settings) on 16 vCPUs, summing to 17 min.", "r²SCAN+rVV10 relaxation, with its SCF unconverged (18 atoms, 36 k-points, spin-polarised): 3.0 min on 16 vCPUs (Intel Xeon).", "r²SCAN+rVV10 single point with band energies, 3 runs (18 atoms, spin-polarised): from 40 s (3×3×3 k-mesh, bands at 14 k-points) to 3.4 min (240 k-points, bands at 156 k-points) on 16 vCPUs (Intel Xeon), summing to 6.8 min.", "r²SCAN+rVV10+SOC single point with band energies (18 atoms, 3×3×3 k-mesh, bands at 14 k-points): 77 s on 16 vCPUs (AMD EPYC).", "Together these used 31 vCPU-hours."]}}